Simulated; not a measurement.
{"material": "amorphous Al₀.₈Ca₀.₂O₁.₄ on monolayer WSe₂", "family": "amorphous insulators on monolayer channels", "design": {"channel": "WSe2", "host": "Al", "guest": "Ca", "share": 0.2, "nitrogen": 0}, "what": "one periodic stack of amorphous Al₀.₈Ca₀.₂O₁.₄ and monolayer WSe₂, with two interfaces", "formula": "Al48Ca12W12H8O88Se24", "method": "A stack is periodic, with one perfect trigonal prismatic sheet of 12 formula units between the two faces of a film of the insulator. The film was melted and quenched alone by the learned potential PET-MAD, with every mass set to 25 u, and four hydrogens on each face, which extra anions balance (two H₂O in an oxide). Restraints kept it within 21 Å, the anions apart, and each hydrogen on an anion near its face. That potential, with D3's dispersion, laid the sheet on the film and set the stack's height. Then r²SCAN+rVV10 relaxed its atoms for up to about eight steps at Γ, and r²SCAN at one other k-point lined up the sheet and the film's middle by the potentials at their atoms. The insulator's edges are medians over 6 cells of the glass alone, which PET-MAD quenched and r²SCAN relaxed. They are from PBE0 with 1/ε∞ of exact exchange, in one snapshot of PET-MAD's zero-point and 300 K vibrations. The sheet is cut from the 2H crystal, as r²SCAN+rVV10 relaxes that. Its edges are the free sheet's in HSE06, each moved as spin–orbit coupling moves r²SCAN's. The code is our DFT code, but for the crystal, the spin–orbit shifts and the glass's ε∞, which are VASP's.", "check_against_measurements": {"summary": "This method failed its check, against 20 barriers for holes by photoemission on MoS₂ and WS₂ of one or more layers. A change of insulator was 1.31 eV off (root mean square), where 0.5 was allowed and predicting no change gives 1.28. The values were 1.0 eV off, and the worst, one each of TiO₂ and ZnO, 2.5 eV. Three changes of channel on silica were 0.95 eV off, against 0.57. Six conduction edges by internal photoemission were from 0.4 eV too low to 1.4 eV too high. These figures are from before hydrogen was tethered to the anions in the melt. The channel's gap, which the barrier for electrons subtracts, is unchecked, as are the density, the permittivity and the bonds.", "properties": {}}, "caveats": ["The barriers rest on the dipoles of the film's faces, which the potential and the assumed amount of hydrogen set, and the standard errors leave that out. The potential feels no long-range field, and nothing keeps a film unpolarised. So a stack's barriers are for the film's middle, between faces whose own can differ by 2 eV. An insulator that is grown on a sheet may meet it quite differently, and its screening of the sheet's gap isn't included.", "A stack has a gap if r²SCAN gives it over 0.3 eV at its one k-point. The others are averaged in, and the mean is unsound if they are the majority.", "By our own rule, a cell is partly crystallised if its cations' strongest Bragg peak is over half a perfect crystal's. Glassy ones have 0.15 to 0.4 of it, and some lie between.", "The hybrid's gaps of these glasses can miss those of real films by about 2 eV either way. Silica's is 9.9 eV against a measured 8.9 (Afanas'ev and Stesmans, 2000).", "The quick quench leaves defects in some films, such as molecules of water, or silicon with under four anions."], "this_stack": {"electron_barrier_ev": 1.983, "hole_barrier_ev": 3.243, "r2scan_gap_at_one_k_point_ev": 2.238}, "mean_of_all_stacks": {"electron_barrier_ev": 1.99, "hole_barrier_ev": 3.234, "percent_with_a_gap": 100.0}, "partly_crystallised": false, "strongest_bragg_peak_of_the_cations": 0.196, "closest_pair_across_without_hydrogen": {"atoms": "Se–O", "angstrom": 2.96}, "hydrogens_on_no_anion": 0, "oxygens_with_two_or_more_hydrogens": 0, "quench_ps": 15.0, "structure_from_learned_potential": {"lattice_angstrom": [[11.424, 0.0, 0.0], [-5.712, 9.894, 0.0], [0.0, 0.0, 27.815]], "sites_fractional": [["W", 0.1606, 0.6646, 0.0585], ["Se", 0.827, 0.3316, 0.9984], ["Se", 0.8285, 0.3317, 0.1185], ["W", 0.3283, 0.999, 0.059], ["Se", 0.9945, 0.6651, 0.9988], ["Se", 0.9943, 0.6643, 0.1185], ["W", 0.1609, 0.165, 0.0588], ["Se", 0.8285, 0.8318, 0.9985], ["Se", 0.8274, 0.8317, 0.1186], ["W", 0.329, 0.498, 0.0582], ["Se", 0.9947, 0.1637, 0.9983], ["Se", 0.9939, 0.1651, 0.1182], ["W", 0.4952, 0.8315, 0.0586], ["Se", 0.1617, 0.4982, 0.9986], ["Se", 0.1597, 0.4951, 0.1168], ["W", 0.495, 0.3327, 0.0594], ["Se", 0.1614, 0.9979, 0.9992], ["Se", 0.1609, 0.9983, 0.1188], ["W", 0.6617, 0.6652, 0.0586], ["Se", 0.3283, 0.3308, 0.9989], ["Se", 0.3274, 0.3321, 0.1186], ["W", 0.8284, 0.998, 0.0584], ["Se", 0.4954, 0.6654, 0.9986], ["Se", 0.4942, 0.6649, 0.1183], ["W", 0.6619, 0.1658, 0.0588], ["Se", 0.3279, 0.8317, 0.9995], ["Se", 0.3288, 0.832, 0.1181], ["W", 0.8277, 0.4981, 0.0587], ["Se", 0.4946, 0.1665, 0.9999], ["Se", 0.4951, 0.1652, 0.1189], ["W", 0.9937, 0.8311, 0.0589], ["Se", 0.661, 0.498, 0.9989], ["Se", 0.6621, 0.4993, 0.1189], ["W", 0.9928, 0.3298, 0.0578], ["Se", 0.6618, 0.9986, 0.9989], ["Se", 0.6617, 0.9984, 0.1182], ["O", 0.4616, 0.9301, 0.633], ["Al", 0.8702, 0.4331, 0.474], ["Al", 0.6752, 0.3648, 0.612], ["O", 0.2374, 0.8153, 0.413], ["Al", 0.2498, 0.9903, 0.5161], ["Al", 0.5312, 0.3306, 0.8082], ["O", 0.5046, 0.8842, 0.4492], ["O", 0.6803, 0.4963, 0.8236], ["O", 0.1802, 0.0957, 0.5291], ["Al", 0.0119, 0.1662, 0.6029], ["Al", 0.1805, 0.5241, 0.2585], ["Al", 0.158, 0.6099, 0.667], ["Ca", 0.2127, 0.7091, 0.7705], ["O", 0.0585, 0.0462, 0.8008], ["Al", 0.3853, 0.2448, 0.7166], ["Al", 0.8854, 0.7409, 0.3529], ["O", 0.8351, 0.0562, 0.7756], ["O", 0.1958, 0.3716, 0.2544], ["Al", 0.4959, 0.0913, 0.6615], ["O", 0.6032, 0.4339, 0.3763], ["Al", 0.3279, 0.0036, 0.4051], ["O", 0.3467, 0.0257, 0.5675], ["Al", 0.9139, 0.9081, 0.4292], ["Al", 0.9918, 0.8855, 0.7737], ["O", 0.7246, 0.7129, 0.3357], ["O", 0.8248, 0.9857, 0.8776], ["Al", 0.1212, 0.2577, 0.3055], ["Al", 0.9027, 0.3404, 0.6626], ["O", 0.5931, 0.0282, 0.5335], ["Ca", 0.0875, 0.6571, 0.3346], ["O", 0.0525, 0.6536, 0.6978], ["O", 0.0225, 0.5763, 0.4611], ["O", 0.3241, 0.3727, 0.7139], ["O", 0.5642, 0.3533, 0.564], ["O", 0.6439, 0.4493, 0.6584], ["O", 0.4642, 0.0092, 0.9112], ["O", 0.8793, 0.84, 0.5295], ["Ca", 0.224, 0.1815, 0.4475], ["O", 0.0873, 0.4292, 0.6795], ["O", 0.8918, 0.1902, 0.6351], ["O", 0.0982, 0.3179, 0.4476], ["Al", 0.008, 0.2949, 0.3881], ["Al", 0.0141, 0.1571, 0.771], ["Ca", 0.5454, 0.5877, 0.6772], ["O", 0.4908, 0.0763, 0.3803], ["O", 0.1439, 0.2005, 0.889], ["O", 0.2829, 0.0791, 0.8503], ["O", 0.9722, 0.9947, 0.6015], ["Ca", 0.0034, 0.6288, 0.5656], ["O", 0.1774, 0.2728, 0.6227], ["Ca", 0.8325, 0.9722, 0.6864], ["O", 0.472, 0.5473, 0.3726], ["Al", 0.2591, 0.9897, 0.7939], ["Al", 0.4279, 0.0619, 0.8587], ["Al", 0.8604, 0.8123, 0.5953], ["Al", 0.7095, 0.4195, 0.7114], ["O", 0.4476, 0.7662, 0.3652], ["Ca", 0.2432, 0.987, 0.2669], ["O", 0.1879, 0.3647, 0.3573], ["O", 0.9654, 0.7843, 0.4184], ["O", 0.8043, 0.5926, 0.7315], ["Al", 0.3206, 0.5465, 0.3623], ["O", 0.0139, 0.4705, 0.2737], ["Al", 0.7536, 0.4163, 0.373], ["Al", 0.0019, 0.0176, 0.5307], ["O", 0.2825, 0.5868, 0.4219], ["Ca", 0.6895, 0.8896, 0.3676], ["O", 0.863, 0.5769, 0.3486], ["O", 0.814, 0.4932, 0.5222], ["Al", 0.5935, 0.7047, 0.5825], ["Al", 0.7777, 0.9228, 0.8204], ["O", 0.1236, 0.824, 0.507], ["Al", 0.5659, 0.1164, 0.3223], ["O", 0.9931, 0.0491, 0.4666], ["Ca", 0.6195, 0.0624, 0.783], ["Al", 0.9447, 0.1928, 0.4756], ["O", 0.5717, 0.5995, 0.7606], ["Ca", 0.7787, 0.2003, 0.5678], ["O", 0.5532, 0.3353, 0.7447], ["Al", 0.3175, 0.4274, 0.7789], ["O", 0.2599, 0.6423, 0.214], ["O", 0.4356, 0.621, 0.6082], ["O", 0.5208, 0.4623, 0.2791], ["Al", 0.9046, 0.3444, 0.314], ["O", 0.1756, 0.6212, 0.6051], ["O", 0.278, 0.8423, 0.3012], ["Al", 0.4622, 0.8543, 0.688], ["O", 0.6035, 0.8489, 0.8102], ["Al", 0.9405, 0.7122, 0.6879], ["Al", 0.5217, 0.4805, 0.4231], ["O", 0.6208, 0.1927, 0.6214], ["Al", 0.6613, 0.4879, 0.5263], ["O", 0.5123, 0.0162, 0.7147], ["Al", 0.7185, 0.7348, 0.4965], ["O", 0.3465, 0.0653, 0.4641], ["Ca", 0.6445, 0.1371, 0.4462], ["O", 0.3677, 0.4001, 0.4537], ["O", 0.7401, 0.3599, 0.4316], ["Al", 0.728, 0.6311, 0.7796], ["O", 0.8587, 0.1519, 0.4171], ["O", 0.3053, 0.7163, 0.6993], ["O", 0.5622, 0.209, 0.8327], ["O", 0.9686, 0.4206, 0.3707], ["O", 0.5691, 0.7991, 0.7115], ["O", 0.3851, 0.7938, 0.5454], ["O", 0.3973, 0.1708, 0.6638], ["O", 0.6095, 0.7821, 0.5265], ["Al", 0.5933, 0.5462, 0.333], ["O", 0.0368, 0.1715, 0.7095], ["O", 0.7951, 0.3301, 0.7097], ["O", 0.5685, 0.9684, 0.3044], ["O", 0.7152, 0.7961, 0.627], ["O", 0.1102, 0.8355, 0.7854], ["O", 0.1525, 0.3004, 0.797], ["O", 0.7262, 0.2807, 0.3271], ["O", 0.2898, 0.6117, 0.3072], ["O", 0.925, 0.7223, 0.6247], ["O", 0.2907, 0.1196, 0.756], ["O", 0.9453, 0.8585, 0.713], ["O", 0.3851, 0.3446, 0.8165], ["Al", 0.0802, 0.997, 0.3423], ["O", 0.3449, 0.5939, 0.7817], ["Al", 0.1602, 0.3181, 0.6815], ["O", 0.1424, 0.1193, 0.2967], ["O", 0.9561, 0.2217, 0.3199], ["O", 0.2625, 0.5154, 0.524], ["Al", 0.5295, 0.8669, 0.508], ["Ca", 0.3398, 0.2178, 0.5899], ["Al", 0.5168, 0.7178, 0.7698], ["Al", 0.3648, 0.7662, 0.4176], ["Al", 0.0787, 0.7438, 0.4511], ["O", 0.4629, 0.1503, 0.2822], ["Al", 0.2125, 0.1895, 0.834], ["Al", 0.4097, 0.8152, 0.3106], ["O", 0.6358, 0.5599, 0.4722], ["O", 0.6852, 0.6303, 0.5593], ["O", 0.8599, 0.2817, 0.4954], ["Al", 0.2533, 0.4621, 0.4667], ["O", 0.3809, 0.9424, 0.8089], ["O", 0.9638, 0.1551, 0.5403], ["O", 0.8273, 0.7962, 0.8024], ["O", 0.925, 0.9531, 0.3686], ["Al", 0.3069, 0.6253, 0.5711], ["O", 0.0359, 0.8374, 0.3177], ["O", 0.855, 0.4119, 0.6134], ["O", 0.7431, 0.8215, 0.4419], ["Al", 0.4478, 0.957, 0.5728], ["O", 0.2148, 0.0511, 0.3824], ["H", 0.2878, 0.3918, 0.2485], ["H", 0.4857, 0.2442, 0.2813], ["H", 0.212, 0.6392, 0.1854], ["H", 0.5696, 0.5005, 0.2498], ["H", 0.5404, 0.9955, 0.9131], ["H", 0.7402, 0.4949, 0.8475], ["H", 0.1578, 0.1503, 0.9138], ["H", 0.9187, 0.0505, 0.8836]]}, "structure_after_r2scan": {"lattice_angstrom": [[11.424, 0.0, 0.0], [-5.712, 9.894, 0.0], [0.0, 0.0, 27.815]], "sites_fractional": [["W", 0.1162, 0.6528, 0.0681], ["Se", 0.7823, 0.3197, 0.0077], ["Se", 0.7836, 0.3199, 0.128], ["W", 0.2841, 0.9882, 0.0683], ["Se", 0.9502, 0.6538, 0.0081], ["Se", 0.95, 0.6532, 0.1283], ["W", 0.1168, 0.1542, 0.0685], ["Se", 0.7844, 0.8209, 0.0078], ["Se", 0.7833, 0.8203, 0.1282], ["W", 0.2833, 0.4874, 0.0681], ["Se", 0.9506, 0.1529, 0.0077], ["Se", 0.9496, 0.1541, 0.1282], ["W", 0.4509, 0.8203, 0.0681], ["Se", 0.1168, 0.4869, 0.0077], ["Se", 0.1144, 0.4844, 0.1277], ["W", 0.45, 0.3204, 0.0688], ["Se", 0.1172, 0.9877, 0.0084], ["Se", 0.1171, 0.9872, 0.1287], ["W", 0.6176, 0.6543, 0.0677], ["Se", 0.2838, 0.3205, 0.0085], ["Se", 0.2835, 0.3215, 0.1286], ["W", 0.7839, 0.987, 0.0681], ["Se", 0.4503, 0.6539, 0.0078], ["Se", 0.4515, 0.6536, 0.1277], ["W", 0.616, 0.1535, 0.0681], ["Se", 0.2834, 0.8207, 0.0084], ["Se", 0.2835, 0.8207, 0.1278], ["W", 0.7836, 0.4868, 0.0681], ["Se", 0.4496, 0.1549, 0.0083], ["Se", 0.4504, 0.1538, 0.1288], ["W", 0.9501, 0.8203, 0.0683], ["Se", 0.6163, 0.4862, 0.0082], ["Se", 0.6178, 0.4881, 0.1282], ["W", 0.9493, 0.3195, 0.0675], ["Se", 0.6175, 0.9872, 0.0081], ["Se", 0.6171, 0.9871, 0.1282], ["O", 0.4746, 0.9353, 0.6316], ["Al", 0.8822, 0.4364, 0.4706], ["Al", 0.6873, 0.3688, 0.6105], ["O", 0.2528, 0.8182, 0.4075], ["Al", 0.265, 0.9948, 0.5128], ["Al", 0.5388, 0.3325, 0.8076], ["O", 0.5126, 0.8818, 0.4454], ["O", 0.6877, 0.4989, 0.8225], ["O", 0.1946, 0.0998, 0.5257], ["Al", 0.0227, 0.1691, 0.6008], ["Al", 0.1882, 0.5176, 0.258], ["Al", 0.1686, 0.6138, 0.6655], ["Ca", 0.2162, 0.7079, 0.769], ["O", 0.0685, 0.0489, 0.7988], ["Al", 0.3966, 0.2467, 0.7154], ["Al", 0.9012, 0.7392, 0.3514], ["O", 0.8429, 0.0556, 0.7739], ["O", 0.1908, 0.3589, 0.2516], ["Al", 0.5113, 0.0968, 0.6606], ["O", 0.6156, 0.4434, 0.3745], ["Al", 0.343, 0.0076, 0.4022], ["O", 0.3598, 0.0296, 0.5648], ["Al", 0.9296, 0.9127, 0.4268], ["Al", 0.0006, 0.8874, 0.7724], ["O", 0.7421, 0.7191, 0.3359], ["O", 0.8303, 0.9863, 0.8757], ["Al", 0.1186, 0.2415, 0.3014], ["Al", 0.9141, 0.3441, 0.6603], ["O", 0.6047, 0.0302, 0.5304], ["Ca", 0.1062, 0.6557, 0.3306], ["O", 0.0611, 0.6554, 0.6959], ["O", 0.0351, 0.5784, 0.4572], ["O", 0.3321, 0.3717, 0.7129], ["O", 0.5772, 0.359, 0.5623], ["O", 0.6569, 0.4535, 0.6571], ["O", 0.4625, 0.013, 0.9146], ["O", 0.8922, 0.8448, 0.5271], ["Ca", 0.2353, 0.1865, 0.4432], ["O", 0.0988, 0.4327, 0.6775], ["O", 0.9025, 0.1936, 0.6327], ["O", 0.1061, 0.3214, 0.4455], ["Al", 0.0128, 0.2851, 0.3847], ["Al", 0.0216, 0.1582, 0.7693], ["Ca", 0.5601, 0.5933, 0.6749], ["O", 0.5041, 0.0822, 0.3757], ["O", 0.149, 0.2068, 0.8876], ["O", 0.2875, 0.082, 0.8494], ["O", 0.9872, 0.9991, 0.5985], ["Ca", 0.0144, 0.6328, 0.5634], ["O", 0.1879, 0.2745, 0.6212], ["Ca", 0.8399, 0.9758, 0.6856], ["O", 0.4775, 0.5485, 0.3685], ["Al", 0.2683, 0.992, 0.7936], ["Al", 0.4317, 0.065, 0.8607], ["Al", 0.8726, 0.817, 0.593], ["Al", 0.7201, 0.4223, 0.7105], ["O", 0.473, 0.7908, 0.3568], ["Ca", 0.2528, 0.9896, 0.26], ["O", 0.1879, 0.3324, 0.357], ["O", 0.98, 0.7883, 0.4158], ["O", 0.815, 0.5948, 0.7309], ["Al", 0.31, 0.5133, 0.3608], ["O", 0.0199, 0.4708, 0.2685], ["Al", 0.7618, 0.4213, 0.3707], ["Al", 0.0162, 0.022, 0.5283], ["O", 0.2969, 0.588, 0.4169], ["Ca", 0.7144, 0.9056, 0.3654], ["O", 0.8803, 0.5776, 0.3471], ["O", 0.8261, 0.4978, 0.5187], ["Al", 0.6051, 0.7097, 0.5797], ["Al", 0.7845, 0.9227, 0.8188], ["O", 0.1399, 0.8282, 0.5028], ["Al", 0.5799, 0.1361, 0.3179], ["O", 0.0068, 0.0538, 0.4644], ["Ca", 0.6216, 0.06, 0.7852], ["Al", 0.9547, 0.1945, 0.4735], ["O", 0.5825, 0.6025, 0.7581], ["Ca", 0.7906, 0.2053, 0.5651], ["O", 0.5639, 0.3385, 0.7441], ["Al", 0.3237, 0.4274, 0.7774], ["O", 0.2941, 0.6312, 0.2154], ["O", 0.447, 0.6242, 0.6056], ["O", 0.5429, 0.4731, 0.2759], ["Al", 0.9157, 0.348, 0.3105], ["O", 0.1865, 0.6251, 0.6035], ["O", 0.2914, 0.8368, 0.2883], ["Al", 0.4731, 0.8587, 0.6867], ["O", 0.6103, 0.8483, 0.8083], ["Al", 0.9494, 0.7146, 0.6864], ["Al", 0.5314, 0.4885, 0.4204], ["O", 0.6327, 0.1958, 0.6189], ["Al", 0.6733, 0.4927, 0.5239], ["O", 0.5268, 0.0208, 0.7139], ["Al", 0.7314, 0.7399, 0.4939], ["O", 0.363, 0.0698, 0.461], ["Ca", 0.6539, 0.1387, 0.4434], ["O", 0.3762, 0.4064, 0.4504], ["O", 0.7513, 0.3617, 0.4284], ["Al", 0.7373, 0.6332, 0.7785], ["O", 0.8653, 0.147, 0.4149], ["O", 0.3147, 0.7225, 0.6981], ["O", 0.5663, 0.2112, 0.8341], ["O", 0.9869, 0.4184, 0.367], ["O", 0.5777, 0.7997, 0.7092], ["O", 0.397, 0.7983, 0.5443], ["O", 0.4125, 0.1764, 0.6623], ["O", 0.6189, 0.7841, 0.523], ["Al", 0.6059, 0.5552, 0.3304], ["O", 0.0454, 0.1738, 0.7079], ["O", 0.8069, 0.3344, 0.7072], ["O", 0.5905, 0.9981, 0.2955], ["O", 0.7272, 0.803, 0.624], ["O", 0.1195, 0.838, 0.784], ["O", 0.1589, 0.3015, 0.7957], ["O", 0.7389, 0.2934, 0.3243], ["O", 0.269, 0.5823, 0.3129], ["O", 0.9354, 0.7258, 0.623], ["O", 0.3043, 0.119, 0.754], ["O", 0.9522, 0.8599, 0.7116], ["O", 0.3917, 0.3457, 0.8151], ["Al", 0.0958, 0.9965, 0.3394], ["O", 0.3527, 0.5941, 0.7793], ["Al", 0.1698, 0.3197, 0.6799], ["O", 0.1472, 0.109, 0.2908], ["O", 0.9576, 0.2168, 0.3157], ["O", 0.2712, 0.522, 0.5213], ["Al", 0.5366, 0.8675, 0.5047], ["Ca", 0.3509, 0.2186, 0.5882], ["Al", 0.5245, 0.7179, 0.7676], ["Al", 0.3814, 0.7672, 0.4093], ["Al", 0.0949, 0.7466, 0.4471], ["O", 0.4677, 0.1621, 0.28], ["Al", 0.2181, 0.1922, 0.8336], ["Al", 0.4394, 0.8484, 0.3048], ["O", 0.645, 0.5641, 0.47], ["O", 0.6984, 0.6361, 0.5569], ["O", 0.8694, 0.2837, 0.4923], ["Al", 0.2604, 0.4669, 0.4642], ["O", 0.3893, 0.9451, 0.8108], ["O", 0.9756, 0.1585, 0.538], ["O", 0.8363, 0.7982, 0.8013], ["O", 0.9467, 0.9664, 0.367], ["Al", 0.3177, 0.6297, 0.5694], ["O", 0.051, 0.8362, 0.3164], ["O", 0.8672, 0.4161, 0.6109], ["O", 0.7586, 0.8267, 0.4392], ["Al", 0.4624, 0.9626, 0.5711], ["O", 0.2308, 0.0552, 0.3793], ["H", 0.269, 0.3649, 0.236], ["H", 0.4874, 0.255, 0.2779], ["H", 0.2709, 0.6929, 0.2007], ["H", 0.5881, 0.516, 0.2466], ["H", 0.4844, 0.9422, 0.9139], ["H", 0.7396, 0.5047, 0.8505], ["H", 0.1635, 0.1637, 0.9147], ["H", 0.9228, 0.0526, 0.8831]]}, "definitions": "The barrier for holes is the channel's valence edge less the insulator's, and that for electrons is the insulator's conduction edge less the channel's. By our own rule, the glass's valence edge passes over one filled level for every 20 anions, which in oxides usually puts it 0.2 to 0.7 eV under the highest, and with nitrogen can put it further. Its conduction edge passes over up to as many empty levels that are spread over fewer than ten atoms.", "run_times": ["r²SCAN and HSE06 on the channel in our DFT code, 2 runs (3 to 12 atoms): 24 to 45 s each on 16 vCPUs (AMD EPYC, Intel Xeon).", "melt, quench and vibrations of the glass with PET-MAD, 6 runs (120 atoms): 2,624 to 3,227 s each on 4 vCPUs (AMD EPYC).", "r²SCAN relaxation of the glass in our DFT code, 6 runs (120 atoms): 98 to 275 s each on 16 vCPUs (AMD EPYC).", "levels of the glass in our DFT code, once with HSE06 and twice with dielectric-dependent PBE0, 6 runs (120 atoms): 168 to 495 s each on 16 vCPUs (AMD EPYC, Intel Xeon).", "melt and quench of the film with PET-MAD, 16 runs (156 atoms): 1,001 to 3,223 s each on 4 vCPUs (AMD EPYC, Intel Xeon).", "relaxation of the sheet on the film with PET-MAD and D3, 16 runs (192 atoms): 408 to 915 s each on 4 vCPUs (AMD EPYC, Intel Xeon).", "r²SCAN+rVV10 relaxation of the stack in our DFT code, 16 runs (192 atoms): 63 to 142 s each on 16 vCPUs (AMD EPYC, Intel Xeon)."]}